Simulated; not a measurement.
{"formula": "Sn3GeTe4", "space_group": "R3m", "property": "band gap's change with temperature", "method": {"name": "the non-adiabatic theory of Allen, Heine and Cardona, with r²SCAN's electrons and harmonic phonons from displaced atoms in a supercell", "program": "VASP 6.6.1, with our DFT code for the Born charges, the electronic permittivity and the expansion's effect on the gap; UPET 0.3.1 for the learned potentials; phonopy 4.13.0 to test the phonons; and our own scripts for the force constants, the longest polar waves, Fröhlich's estimate and the expansion", "known_error": "In our tests on tetrahedral group IV, III–V and II–VI semiconductors, 12 slopes near 300 K were typically 12% off measurement, mostly too gentle, and 15 zero-point shifts 40% off (most against the values in Miglio et al., arXiv:2011.12765), mostly too large in size, but other crystals may err far more: in LiH the method missed nearly all of the gap's measured fall from 0 to 300 K."}, "notes": ["Each shift, and each change of the cell, is from the static crystal, whose atoms are at rest. A band edge's shift is positive upward in energy. The edges' wave vectors are the ground state's, and a real or warm crystal may order its valleys otherwise. Excitons, spin–orbit coupling and the phonons' anharmonicity are left out.", "The thermal expansion is by the quasi-harmonic approximation to first order, in the learned potential PET-OMAD, on a structure that the potential relaxed and DFT didn't. Its strains are put on the cell that is given, and DFT gives their effect on the gap.", "The phonons were calculated in one supercell, of 64 atoms and with one wave vector for its electrons, and interpolated to a mesh of 12×12×12, with a correction for longer polar waves.", "The interpolation has the atoms' dipoles but not their quadrupoles, which overstates the piezoelectric coupling to sound, and can steepen the gap's fall by a few hundredths of a meV/K.", "With Te, spin–orbit coupling can change an edge and its shift.", "The vibrations are calculated without rVV10, in the cell that was relaxed with it.", "The real gap of some compounds of divalent Sn widens with warming. If this is such a crystal, even the slope's sign may be wrong. After our tests, and with our DFT code, this method gave PbTe +0.03 meV/K in all and −0.08 at a fixed lattice, against a measured +0.3 to +0.5 (quoted in arXiv:1809.02643).", "Fröhlich's binding, αħω, is what the field of the polar phonons alone would give a carrier at its band edge, and is only for comparison. Its mass is the square of the mean of √m over directions and over the edge's bands, a polar phonon's energy from the edge.", "A band edge's k is in the reciprocal vectors of the cell that is given.", "The remaining notes are on the crystal's structure and ground state.", "The ground state's two gaps alone don't show whether spin–orbit coupling has inverted the bands.", "With spin–orbit coupling a gap in r²SCAN+rVV10 is usually too narrow, unless the bands are inverted, so it needn't be nearer the real one than the gap without."], "caution": "Some of these results are doubtful; see the notes after them.", "structure": {"cell": {"a": 8.819, "c": 11.111}, "sites": [["Sn", "9b", 0.1669, 0.8331, 0], ["Ge", "3a", 0, 0, 0.6442], ["Te", "3a", 0, 0, 0.1822], ["Te", "9b", 0.1613, 0.8387, 0.518]], "relaxed_in": "r²SCAN+rVV10", "starting_structure": "an ordered model of a disordered alloy, made by putting other elements into a structure from the Materials Project or the Crystallography Open Database and relaxing it with the learned potential PET-OMat"}, "values": {"slope_at_300_K_meV_per_K": null, "zero_point_shift_meV": null, "shift_at_300_K_meV": null, "change_from_0_to_300_K_meV": null, "band_gap_at_300_K_in_r²SCAN+rVV10_eV": null, "by_vibrations_at_a_fixed_lattice": {"slope_at_300_K_meV_per_K": -0.01, "zero_point_shift_meV": -9, "shift_at_300_K_meV": -11}, "valence_edge_at_a_fixed_lattice": {"at": "the zone-boundary point k = (0, 0, 1.5)", "slope_at_300_K_meV_per_K": -0.18, "zero_point_shift_meV": -4, "shift_at_300_K_meV": -49}, "conduction_edge_at_a_fixed_lattice": {"at": "the zone-boundary point k = (0, 0, 1.5)", "slope_at_300_K_meV_per_K": -0.18, "zero_point_shift_meV": -14, "shift_at_300_K_meV": -60}, "frohlich_coupling": {"hole": 0.17, "electron": 0.27}, "frohlich_binding_meV": {"hole": 3, "electron": 4}, "frohlich_mass_m_e": {"hole": 0.086, "electron": 0.22}, "mean_electronic_permittivity": 39.4, "mean_static_permittivity": 170.6, "mean_polar_phonon_meV": 15, "mean_phonon_meV": 11, "rms_displacement_along_one_axis_pm": {"Ge": {"0 K": 5.2, "300 K": 14.0}, "Sn": {"0 K": 4.6, "300 K": 12.7}, "Te": {"0 K": 4.2, "300 K": 11.6}}}, "ground_state": {"method": "r²SCAN+rVV10", "program": "our DFT code", "energy_above_hull_meV_per_atom": 19, "band_gap_eV": 0.24, "band_gap_with_spin_orbit_eV": 0.08, "magnetic_order": "none"}, "repeats": [{"of": "the gap with temperature", "report": ["Where the record gives no value, any figure that this repeat has for it isn't a value either.", "The gap with temperature isn't repeated, since only one program here has this theory in r²SCAN."]}], "notes_on_the_results": {"notes": ["The expansion changes the volume by +0.35% at 0 K and +1.89% at 300 K, by which temperature it has changed a by +1.25% and c by −0.60%.", "That would move the gap by +15 meV at 0 K and +64 meV at 300 K, with a slope of +0.149 meV/K.", "A second learned potential, PET-MAD, gives its own expansion, likewise of a structure that it relaxed, which moves the gap by +11 meV at 0 K and +42 meV at 300 K, with a slope of −0.257 meV/K.", "The two potentials differ too much for either to be trusted.", "With that expansion the gap's shifts at 0 and 300 K would be +5 and +53 meV, with a slope of +0.143 meV/K. Those totals are too unsure to be among the values, and the shifts at a fixed lattice aren't those of a real crystal.", "Halving that mesh moves the shifts at 0 and 300 K by 11 and 6 meV, and the slope by 0.02 meV/K.", "The gap is narrower than any on which the supercell's one wave vector has been tested, so that may screen the vibrations wrongly.", "In VASP's runs for the vibrations, the gap between the wave vectors of the ground state's edges is 0.28 eV before any shift.", "The remaining notes are on the crystal's structure and ground state.", "In r²SCAN+rVV10, a gap as narrow as this crystal's is often half the real one, or less."]}, "run_times": {"this_property": ["Our DFT code, r²SCAN single point (8 atoms, 175 k-points): 26 s on 4 vCPUs (Intel Xeon Platinum 8175M).", "Our DFT code, r²SCAN DFPT permittivity and Born charges with their ground state (8 atoms, 175 k-points, 275-point k-mesh for the density and further k-points of its own for the field's response): 3.4 min on 16 vCPUs (AMD EPYC).", "The learned potential PET-OMAD, relaxation, and quasi-harmonic phonons in supercells (8-atom unit cell): 79 s on 4 vCPUs (Intel Xeon).", "Our DFT code, r²SCAN+rVV10 single point, 7 runs (8 atoms, 175 k-points): 11 to 14 s each on 4 vCPUs (AMD EPYC), summing to 84 s.", "Our DFT code, r²SCAN+rVV10 single point with band energies, 7 runs (8 atoms, 108 k-points): from 9 s (bands at 70 k-points) to 11 s (bands at 71 k-points) on 16 vCPUs (AMD EPYC), summing to 75 s.", "The learned potential PET-MAD, relaxation, and quasi-harmonic phonons in supercells (8-atom unit cell): 89 s on 4 vCPUs (Intel Xeon)."]}}